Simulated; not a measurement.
{"formula": "Ba2Y2O5", "space_group": "P4/mmm", "property": "electric field gradients and quadrupole couplings", "method": {"name": "r²SCAN", "program": "dft", "known_error": "In our tests on 74 crystals, 83 quadrupole couplings of various elements lay typically 10% from the measured ones, and within 25% four times in five, though small ones can be far off."}, "notes": ["The gradients are for atoms at rest. Vzz is the tensor's principal value of largest size. A coupling is the size of eQVzz/h, for the isotope's tabulated quadrupole moment Q (Stone, IAEA, INDC(NDS)-0833, 2021). A site's number counts its element's sites in the structure's order.", "The remaining notes are on the crystal's structure and ground state.", "The gap in r²SCAN is typically 20 to 30% too narrow, by our tests."], "caution": "The crystal's structure or ground state is in some doubt; see the notes after the results.", "structure": {"cell": {"a": 4.388, "c": 8.414}, "sites": [["Ba", "1a", 0, 0, 0], ["Ba", "1b", 0, 0, 0.5], ["Y", "2h", 0.5, 0.5, 0.2504], ["O", "1c", 0.5, 0.5, 0], ["O", "4i", 0, 0.5, 0.2917]], "relaxed_in": "r²SCAN", "starting_structure": "a calculated one from the Open Quantum Materials Database"}, "values": {"sites": {"Ba1": {"Vzz_1e21_V_per_m2": -0.82, "asymmetry": 0.0, "isotope": "137Ba", "quadrupole_coupling_size_MHz": 4.69, "highest_NQR_line_MHz": 2.34}, "Ba2": {"Vzz_1e21_V_per_m2": -9.58, "asymmetry": 0.0, "isotope": "137Ba", "quadrupole_coupling_size_MHz": 54.7, "highest_NQR_line_MHz": 27.3}, "Y": {"Vzz_1e21_V_per_m2": 17.3, "asymmetry": 0.0}, "O1": {"Vzz_1e21_V_per_m2": -2.72, "asymmetry": 0.0, "Vzz_axis": "along c (towards a neighbouring Y)", "isotope": "17O", "quadrupole_coupling_size_MHz": 1.68, "highest_NQR_line_MHz": 0.504}, "O2": {"Vzz_1e21_V_per_m2": 3.36, "asymmetry": 0.5, "Vzz_axis": "along c", "isotope": "17O", "quadrupole_coupling_size_MHz": 2.08, "highest_NQR_line_MHz": 0.596}}}, "ground_state": {"method": "r²SCAN", "program": "dft", "energy_above_hull_meV_per_atom": 103, "magnetic_order": "none"}, "notes_on_the_results": {"notes": ["By Löwdin's projections, O1's p orbital along the axis of Vzz holds 1.64 electrons, and the two across it 1.66 each on average; O2's p orbital along the axis of Vzz holds 1.64 electrons, and the two across it 1.69 each on average. These counts move charge from anions to cations, so they compare only between sites with like neighbours, and to about 0.03 electron. In our tests an imbalance of under 0.2 electron followed the gradient poorly.", "The remaining notes are on the crystal's structure and ground state.", "Another structure of this formula, one built by analogy in space group Pbam, lies 52 meV per atom below the crystal."]}, "run_times": {"this_property": ["r²SCAN single point with electric field gradients (9 atoms, 216 k-points): 8 s on 4 vCPUs (AMD EPYC).", "r²SCAN single point (9 atoms, 216 k-points): 8 s on 4 vCPUs (AMD EPYC).", "Together these used 64 vCPU-seconds."]}}